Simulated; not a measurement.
{"formula": "ZrSn(BO3)2", "space_group": "R-3", "property": "band gap", "method": {"name": "HSE06, without phonons or spin–orbit coupling, but for the values that name the coupling", "program": "dft", "known_error": "In our tests on crystals other than halides to which it gave 4 to 6 eV, HSE06 missed 14 measured band gaps by 0.4 eV on average, nearly always too narrow, and 28 edges of absorption by as much, either way."}, "notes": ["HSE06's band edges were sought on its k-mesh, at points where the ground state's bands lie at or near their edges, and where its own levels pointed to a narrower gap. So a place that symmetry doesn't fix is usually taken from those bands, and is only rough.", "The change that spin–orbit coupling makes to the gap is from HSE06 made self-consistent with it.", "Coordinates of k are in the reciprocal axes of the conventional cell."], "structure": {"cell": {"a": 5.043, "c": 16.548}, "sites": [["Zr", "3a", 0, 0, 0], ["Sn", "3b", 0, 0, 0.5], ["B", "6c", 0, 0, 0.2592], ["O", "18f", 0.0382, 0.424, 0.4082]], "relaxed_in": "r²SCAN", "starting_structure": "a calculated one, made by putting other elements into a structure from the Materials Project or the Crystallography Open Database and relaxing it with the learned potential PET-OMat"}, "values": {"band_gap_eV": 4.59, "gap_type": "indirect", "valence_top_at": "near k = (0.29, 0.13, 0.67)", "conduction_bottom_at": "zone-boundary point k = (0.5, 0, 0.5)", "least_direct_gap_eV": 4.64, "least_direct_gap_at": "near k = (0.34, 0.11, 0.59)", "band_gap_with_spin_orbit_eV": 4.53, "least_direct_gap_with_spin_orbit_eV": 4.58}, "ground_state": {"method": "r²SCAN", "program": "dft", "energy_above_hull_meV_per_atom": 81, "band_gap_eV": 3.76, "band_gap_with_spin_orbit_eV": 3.7, "magnetic_order": "none"}, "notes_on_the_results": {"notes": ["At their nearest, the two edges' k-points lie 0.27 Å⁻¹ apart."]}, "run_times": {"this_property": ["HSE06 single point with band energies, 2 runs (10 atoms): 7 s (32 k-points, bands at 2 k-points) and 13 s (50 k-points, bands at 5 k-points) on 16 vCPUs (Intel Xeon).", "HSE06+SOC single point with band energies (10 atoms, 32 k-points, bands at 2 k-points): 39 s on 16 vCPUs (Intel Xeon).", "Together these used 16 vCPU-minutes."]}}